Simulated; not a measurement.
{"formula": "C6H9GdO9", "space_group": "P2_1", "property": "electric field gradients and quadrupole couplings", "method": {"name": "r²SCAN+rVV10", "program": "dft", "known_error": "In our tests on 74 crystals, none a known magnet or with a U, 83 quadrupole couplings lay typically 10% from the measured ones, but small ones can be far off, and in four salts with nearly degenerate d orbitals Fe's Mössbauer splittings were mostly 1.6 to 3 times too large."}, "notes": ["The gradients are for atoms at rest. Vzz is the tensor's principal value of largest size. A coupling is the size of eQVzz/h, for the isotope's tabulated quadrupole moment Q (Stone, IAEA, INDC(NDS)-0833, 2021). A site's number counts its element's sites in the structure's order.", "Spin–orbit coupling is left out, which can move the gradients at and beside Gd. In our tests it moved some heavy elements' by next to nothing, and Bi's in Bi₂Se₃ by over half.", "The gradient at Gd is less sure than the known error says: in our tests on three metals, Gd's was 0.4 to 1.6 times the measured one.", "The gradients are those of the magnetic state, whose order, uneven filling of the orbitals or slight distortion can give a site a gradient or an asymmetry that the structure's symmetry forbids. Where it makes a site's atoms differ, the largest is given. An NQR line leaves out the hyperfine field of that order, which would split it.", "Our tests had no ²H. Where water or a CH₃, NH₃ or NH₄ group turns, a measured coupling is an average, and can be far smaller.", "The remaining notes are on the crystal's structure and ground state.", "The gap in r²SCAN+rVV10 is typically 20 to 30% too narrow, by our tests.", "r²SCAN+rVV10 can choose the wrong magnetic order, or give one to a crystal that really has none."], "caution": "Some of these results are doubtful; see the notes after them.", "values": {"sites": {"Gd": {"Vzz_1e21_V_per_m2": -4.44, "asymmetry": 0.58, "isotope": "155Gd", "quadrupole_coupling_size_MHz": 136, "highest_NQR_line_MHz": 71.8}, "H1": {"Vzz_1e21_V_per_m2": 3.04, "asymmetry": 0.18, "isotope": "2H", "quadrupole_coupling_size_MHz": 0.21, "highest_NQR_line_MHz": 0.167}, "H2": {"Vzz_1e21_V_per_m2": 2.81, "asymmetry": 0.18, "isotope": "2H", "quadrupole_coupling_size_MHz": 0.194, "highest_NQR_line_MHz": 0.154}, "H3": {"Vzz_1e21_V_per_m2": 2.6, "asymmetry": 0.09, "isotope": "2H", "quadrupole_coupling_size_MHz": 0.18, "highest_NQR_line_MHz": 0.139}, "H4": {"Vzz_1e21_V_per_m2": 2.66, "asymmetry": 0.1, "isotope": "2H", "quadrupole_coupling_size_MHz": 0.184, "highest_NQR_line_MHz": 0.143}, "H5": {"Vzz_1e21_V_per_m2": 2.65, "asymmetry": 0.08, "isotope": "2H", "quadrupole_coupling_size_MHz": 0.183, "highest_NQR_line_MHz": 0.141}, "H6": {"Vzz_1e21_V_per_m2": 2.7, "asymmetry": 0.08, "isotope": "2H", "quadrupole_coupling_size_MHz": 0.187, "highest_NQR_line_MHz": 0.144}, "H7": {"Vzz_1e21_V_per_m2": 2.72, "asymmetry": 0.08, "isotope": "2H", "quadrupole_coupling_size_MHz": 0.188, "highest_NQR_line_MHz": 0.145}, "H8": {"Vzz_1e21_V_per_m2": 2.68, "asymmetry": 0.09, "isotope": "2H", "quadrupole_coupling_size_MHz": 0.186, "highest_NQR_line_MHz": 0.143}, "H9": {"Vzz_1e21_V_per_m2": 3.35, "asymmetry": 0.14, "isotope": "2H", "quadrupole_coupling_size_MHz": 0.231, "highest_NQR_line_MHz": 0.182}, "C1": {"Vzz_1e21_V_per_m2": 4.28, "asymmetry": 0.47}, "C2": {"Vzz_1e21_V_per_m2": 4.27, "asymmetry": 0.49}, "C3": {"Vzz_1e21_V_per_m2": 3.67, "asymmetry": 0.24}, "C4": {"Vzz_1e21_V_per_m2": 3.83, "asymmetry": 0.32}, "C5": {"Vzz_1e21_V_per_m2": 4.28, "asymmetry": 0.46}, "C6": {"Vzz_1e21_V_per_m2": 4.13, "asymmetry": 0.28}, "O1": {"Vzz_1e21_V_per_m2": -10.6, "asymmetry": 0.85, "Vzz_axis": "at 90° to its shortest bond (to C)", "isotope": "17O", "quadrupole_coupling_size_MHz": 6.58, "highest_NQR_line_MHz": 1.78}, "O2": {"Vzz_1e21_V_per_m2": -11.2, "asymmetry": 0.74, "Vzz_axis": "at 90° to its shortest bond (to C)", "isotope": "17O", "quadrupole_coupling_size_MHz": 6.91, "highest_NQR_line_MHz": 1.91}, "O3": {"Vzz_1e21_V_per_m2": -12.5, "asymmetry": 0.61, "Vzz_axis": "at 88° to its shortest bond (to C)", "isotope": "17O", "quadrupole_coupling_size_MHz": 7.73, "highest_NQR_line_MHz": 2.18}, "O4": {"Vzz_1e21_V_per_m2": 15.3, "asymmetry": 0.9, "Vzz_axis": "at 51° to the line to its nearest atom, an H", "isotope": "17O", "quadrupole_coupling_size_MHz": 9.45, "highest_NQR_line_MHz": 2.54}, "O5": {"Vzz_1e21_V_per_m2": -12.6, "asymmetry": 0.59, "Vzz_axis": "at 87° to its shortest bond (to C)", "isotope": "17O", "quadrupole_coupling_size_MHz": 7.79, "highest_NQR_line_MHz": 2.2}, "O6": {"Vzz_1e21_V_per_m2": 15.3, "asymmetry": 0.95, "Vzz_axis": "at 50° to the line to its nearest atom, an H", "isotope": "17O", "quadrupole_coupling_size_MHz": 9.47, "highest_NQR_line_MHz": 2.52}, "O7": {"Vzz_1e21_V_per_m2": -13.4, "asymmetry": 0.54, "Vzz_axis": "at 88° to its shortest bond (to C)", "isotope": "17O", "quadrupole_coupling_size_MHz": 8.29, "highest_NQR_line_MHz": 2.37}, "O8": {"Vzz_1e21_V_per_m2": -15.3, "asymmetry": 0.96, "Vzz_axis": "at 85° to the line to its nearest atom, an H", "isotope": "17O", "quadrupole_coupling_size_MHz": 9.48, "highest_NQR_line_MHz": 2.53}, "O9": {"Vzz_1e21_V_per_m2": -10.7, "asymmetry": 0.76, "Vzz_axis": "at 89° to its shortest bond (to C)", "isotope": "17O", "quadrupole_coupling_size_MHz": 6.65, "highest_NQR_line_MHz": 1.83}}}, "structure": {"cell": {"a": 8.016, "b": 7.887, "c": 8.386, "beta": 117.45}, "sites": [["Gd", "2a", 0.1587, 0, 0.3149], ["H", "2a", 0.1314, 0.8368, 0.6175], ["H", "2a", 0.1279, 0.7131, 0.966], ["H", "2a", 0.1407, 0.0147, 0.8169], ["H", "2a", 0.2733, 0.4923, 0.6189], ["H", "2a", 0.3495, 0.5571, 0.1739], ["H", "2a", 0.3562, 0.0944, 0.8407], ["H", "2a", 0.3568, 0.4269, 0.0057], ["H", "2a", 0.43, 0.6513, 0.7511], ["H", "2a", 0.4857, 0.8227, 0.3252], ["C", "2a", 0.1154, 0.2075, 0.6301], ["C", "2a", 0.1408, 0.3632, 0.0741], ["C", "2a", 0.2152, 0.0547, 0.7418], ["C", "2a", 0.2632, 0.4942, 0.046], ["C", "2a", 0.404, 0.636, 0.4902], ["C", "2a", 0.4087, 0.5511, 0.6535], ["O", "2a", 0.0364, 0.8775, 0.0197], ["O", "2a", 0.0559, 0.2013, 0.4613], ["O", "2a", 0.0986, 0.3338, 0.7111], ["O", "2a", 0.155, 0.6126, 0.9103], ["O", "2a", 0.2204, 0.249, 0.1876], ["O", "2a", 0.2291, 0.9217, 0.6355], ["O", "2a", 0.2564, 0.7135, 0.3878], ["O", "2a", 0.4408, 0.9329, 0.2667], ["O", "2a", 0.4523, 0.1278, 0.5355]], "relaxed_in": "r²SCAN+rVV10", "starting_structure": "a measured one from the Crystallography Open Database"}, "ground_state": {"method": "r²SCAN+rVV10", "program": "dft", "energy_above_hull_meV_per_atom": 134, "magnetic_order": "ferromagnetic", "kind_of_order_is_decided_in_this_method": false}, "notes_on_the_results": {"notes": ["By Löwdin's projections, O4's p orbital along the axis of Vzz holds 1.34 electrons, and the two across it 1.77 each on average; O6's p orbital along the axis of Vzz holds 1.34 electrons, and the two across it 1.77 each on average; O8's p orbital along the axis of Vzz holds 1.89 electrons, and the two across it 1.49 each on average. These counts move charge from anions to cations, so they compare only between sites with like neighbours, and to about 0.03 electron. In our tests such counts followed large changes of a gradient, but not always those of about 10%.", "Where the asymmetry is near 1, Vzz's sign and axis say little.", "The remaining notes are on the crystal's structure and ground state.", "The magnetic order is undecided, since the lowest states are too close to rank with confidence.", "The gap depends on the order: in r²SCAN+rVV10 and on the same k-points, another state, with opposed spins and no net moment, has a gap that is 0.06 eV wider."]}, "run_times": {"this_property": ["r²SCAN+rVV10 single point with electric field gradients (50 atoms, 90 k-points, spin-polarised): 2.4 min on 16 vCPUs (AMD EPYC).", "r²SCAN+rVV10 single point (50 atoms, 90 k-points, spin-polarised): 2.8 min on 16 vCPUs (AMD EPYC).", "Together these used 83 vCPU-minutes."]}}